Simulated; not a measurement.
{"formula": "PbAcO2Br", "space_group": "I4mm", "property": "effective masses", "method": {"name": "r²SCAN+rVV10 without spin–orbit coupling or phonons, as the bare bands' conductivity masses, averaged over each edge's carriers at 300 K", "program": "The DFT code and BoltzTraP2 26.3.1", "known_error": "Without spin–orbit coupling, masses in compounds of Tl, Pb, Bi, Po or At can be far off, and in our tests on two lead chalcogenides were about four times the measured ones or more."}, "notes": ["A carrier's mass is the harmonic mean over directions.", "The distance to the next band is the least at one k-point, among the states within 0.1 eV of the edge.", "Spin–orbit coupling on its heavy atoms can change the masses markedly.", "Coordinates of k are in the reciprocal axes of the conventional cell.", "The remaining notes are on the crystal's structure and ground state.", "The gap in r²SCAN+rVV10 is typically 20 to 30% too narrow, by our tests.", "With spin–orbit coupling a gap in r²SCAN+rVV10 is usually too narrow, so it needn't be nearer the real one than the gap without."], "structure": {"cell": {"a": 4.176, "c": 12.914}, "sites": [["Pb", "2a", 0, 0, 0], ["Ac", "2a", 0, 0, 0.3165], ["O", "4b", 0, 0.5, 0.4106], ["Br", "2a", 0, 0, 0.6788]], "relaxed_in": "r²SCAN+rVV10", "starting_structure": "a calculated one from the Alexandria database"}, "values": {"electron_mass_mₑ": 0.44, "electron_masses_by_direction_mₑ": {"in the ab plane": 0.31, "along c": 3.0}, "electron_density_of_states_mass_mₑ": 0.72, "effective_density_of_conduction_states_at_300_K_per_cm3": 1.5e+19, "conduction_bottom_at": "zone-boundary point k = (0, 0, 1)", "distance_to_the_next_conduction_band_eV": 1.91, "hole_mass_mₑ": 1.8, "hole_masses_by_direction_mₑ": {"in the ab plane": 1.6, "along c": 2.5}, "hole_density_of_states_mass_mₑ": 4.7, "effective_density_of_valence_states_at_300_K_per_cm3": 2.5e+20, "valence_top_at": "near k = (0.4, 0, 0)", "distance_to_the_next_valence_band_eV": 0.82}, "ground_state": {"method": "r²SCAN+rVV10", "program": "dft", "energy_above_hull_meV_per_atom": 23, "magnetic_order": "none"}, "run_times": {"this_property": ["r²SCAN+rVV10 single point with band energies, 5 runs (5 atoms, 100 k-points): from 19 s (bands at 60 k-points) to 44 s (bands at 251 k-points) on 4 vCPUs (Intel Xeon), summing to 2.6 min.", "r²SCAN+rVV10 single point with band energies, 2 runs (5 atoms, 100 k-points, bands at 320 k-points): 15 to 16 s each on 16 vCPUs (Intel Xeon).", "BoltzTraP2, band interpolation and Boltzmann transport (5 atoms, 2 bands, 614 irreducible k-points): 28 s on 4 vCPUs (Intel Xeon).", "Together these used 21 vCPU-minutes."]}}